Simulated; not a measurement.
{"material": "amorphous LuNbO₄ on 4H-SiC", "family": "amorphous insulators on GaN and silicon carbide", "design": {"channel": "4H-SiC", "host": "Nb", "guest": "Lu", "share": 0.5, "nitrogen": 0}, "what": "one cell of amorphous LuNbO₄", "formula": "Lu17Nb17O68", "method": "Quenched from the melt with the learned potential PET-MAD, which also gave the vibrations, and relaxed with its cell in r²SCAN (our DFT code). The gap with vibrations is from one snapshot, so its difference from the gap at rest is noisy. A gap is at Γ. It passes over one filled level for every 20 anions, and up to as many empty ones that are spread over fewer than ten atoms. The number of empty levels that are passed over is 2 in r²SCAN, 2 in HSE06, and in dielectric-dependent PBE0 2 at rest and 3 in the snapshot. So those four gaps may not all end on the same level. With 2 empty levels passed over in each, and the same filled ones, the gaps would be 3.99, 5.11, 5.99 and 5.40 eV. Our DFT code is version 0.2.0, and VASP is version 6.6.1, in our patched build r10. PET-MAD gives forces in two ways, as the gradient of its energy and by a quicker direct prediction, which needn't agree with it. This cell was quenched with the gradient, and the glasses in the method's own check against measurements with the direct forces. The optical permittivity is from r²SCAN in VASP.", "check_against_measurements": {"summary": "Barriers for holes were compared with 18 photoemission values from three groups, mostly of simple oxides on GaN. A change of insulator within one group's values was 0.63 eV off, against 1.03 eV for predicting no change, but among the metal oxides alone it was hardly better than predicting no change. Barriers for electrons failed the same check (1.6 eV off, no better than no change), and oxynitrides, the interface's own dipole and the other properties are unchecked.", "properties": {"barrier for holes": {"bar": "missed, with an error in a change of 0.63 eV, where 0.5 was allowed and predicting no change gives 1.03", "least_change_taken_as_resolved": "0.65 eV"}}, "failed": {"barrier for electrons": "an error in a change of 1.63 eV, against a bar of 0.50 and 1.60 for predicting no change"}}, "known_limit": "Against 12 measured cases on GaN and SiC, ten of this method's conduction edges were within about 0.8 eV, as often high as low. MgO's was about 3 eV too low, and that of an oxide of Al and Ti 1.5 eV too high. So a change in the barrier for electrons between insulators was no better than predicting none.", "caveats": ["By our own rule, a cell is partly crystallised if its cations' strongest Bragg peak is over half a perfect crystal's. Glassy ones have 0.15 to 0.4 of it, and some lie between.", "The hybrid's gaps of these glasses can miss those of real films by about 2 eV either way. Silica's is 9.9 eV against a measured 8.9 (Afanas'ev and Stesmans, 2000), and MgO's barriers on GaN are 2.3 eV for holes and 0.1 for electrons, against a measured 1.2 and 2.8 (Supardan and colleagues, 2019)."], "quench_ps": 13.8, "partly_crystallised": false, "density_g_cm3": 6.363, "optical_permittivity_zz": 3.827, "gap_ev": {"r2scan": 3.988, "hse06": 5.114, "dielectric_dependent_pbe0": 5.992, "dielectric_dependent_pbe0_with_vibrations": 5.598}, "cations": {"Lu": {"anions_around": 6.471, "median_bond_angstrom": 2.243}, "Nb": {"anions_around": 5.353, "median_bond_angstrom": 1.93}}, "largest_force_left_ev_angstrom": 0.215, "structure_from_learned_potential": {"lattice_angstrom": [[11.382, 0.0, 0.0], [0.0, 11.382, 0.0], [0.0, 0.0, 11.382]], "sites_fractional": [["O", 0.6635, 0.7846, 0.7093], ["O", 0.8902, 0.9974, 0.9472], ["O", 0.5994, 0.6075, 0.9727], ["O", 0.6233, 0.7174, 0.4958], ["Nb", 0.7245, 0.6559, 0.842], ["O", 0.1281, 0.7765, 0.7795], ["O", 0.7813, 0.0703, 0.4794], ["O", 0.9391, 0.2914, 0.8426], ["O", 0.0301, 0.9636, 0.5167], ["Nb", 0.895, 0.0429, 0.5902], ["Lu", 0.5557, 0.4339, 0.9147], ["Lu", 0.8167, 0.7381, 0.5615], ["O", 0.0713, 0.601, 0.3727], ["O", 0.0552, 0.0623, 0.1675], ["Lu", 0.3138, 0.2631, 0.865], ["O", 0.656, 0.8032, 0.9295], ["O", 0.8228, 0.5625, 0.4544], ["Lu", 0.8144, 0.3456, 0.9957], ["Nb", 0.1087, 0.6364, 0.6966], ["O", 0.8603, 0.7518, 0.8582], ["O", 0.3638, 0.6584, 0.9629], ["O", 0.5418, 0.9534, 0.2949], ["O", 0.4649, 0.4786, 0.5539], ["O", 0.9862, 0.4174, 0.0745], ["Lu", 0.2345, 0.0527, 0.0731], ["O", 0.1356, 0.1585, 0.9409], ["Lu", 0.0258, 0.828, 0.939], ["Nb", 0.9124, 0.5216, 0.3296], ["O", 0.0447, 0.5353, 0.8232], ["O", 0.1894, 0.2352, 0.7247], ["O", 0.3037, 0.017, 0.721], ["O", 0.6785, 0.3019, 0.8731], ["O", 0.2586, 0.0109, 0.4873], ["O", 0.2245, 0.285, 0.4966], ["Nb", 0.3157, 0.3885, 0.1264], ["Lu", 0.6649, 0.0824, 0.3405], ["O", 0.4548, 0.1907, 0.7342], ["Lu", 0.6537, 0.5086, 0.5507], ["Nb", 0.9002, 0.0316, 0.1056], ["Nb", 0.8256, 0.7927, 0.2345], ["Nb", 0.4032, 0.9859, 0.3766], ["O", 0.5161, 0.9625, 0.6461], ["Lu", 0.2523, 0.7238, 0.1139], ["O", 0.726, 0.3539, 0.6254], ["O", 0.0143, 0.4213, 0.5888], ["Nb", 0.6213, 0.4044, 0.2463], ["Nb", 0.1945, 0.7002, 0.3954], ["Lu", 0.7572, 0.9306, 0.8173], ["Nb", 0.499, 0.7449, 0.9909], ["O", 0.7827, 0.9892, 0.2157], ["O", 0.6267, 0.257, 0.3073], ["O", 0.4199, 0.3383, 0.0109], ["O", 0.5727, 0.5575, 0.7539], ["O", 0.2216, 0.2598, 0.166], ["O", 0.7778, 0.5927, 0.6817], ["O", 0.4705, 0.1151, 0.4496], ["O", 0.1961, 0.7485, 0.5537], ["O", 0.4132, 0.7162, 0.6799], ["O", 0.3727, 0.0986, 0.9487], ["O", 0.4275, 0.8328, 0.4532], ["O", 0.6507, 0.4013, 0.085], ["O", 0.4389, 0.8712, 0.8906], ["Nb", 0.0925, 0.505, 0.9866], ["Lu", 0.6518, 0.2055, 0.7243], ["O", 0.6018, 0.5314, 0.3506], ["Nb", 0.4106, 0.5385, 0.6894], ["O", 0.2426, 0.544, 0.6604], ["O", 0.2939, 0.0211, 0.2554], ["O", 0.7973, 0.5114, 0.8923], ["O", 0.445, 0.7747, 0.144], ["O", 0.0346, 0.1723, 0.3721], ["O", 0.6084, 0.0473, 0.8411], ["O", 0.9926, 0.1907, 0.6081], ["O", 0.4014, 0.4156, 0.7968], ["O", 0.674, 0.7495, 0.2171], ["O", 0.2177, 0.5255, 0.1301], ["O", 0.8011, 0.4192, 0.2604], ["O", 0.4413, 0.4131, 0.2273], ["O", 0.0414, 0.0162, 0.7565], ["O", 0.2083, 0.3958, 0.954], ["Lu", 0.5207, 0.7113, 0.323], ["Nb", 0.0554, 0.1751, 0.7989], ["O", 0.1581, 0.8206, 0.2928], ["O", 0.8737, 0.1987, 0.1096], ["O", 0.9361, 0.8564, 0.1174], ["O", 0.0895, 0.6683, 0.0181], ["Lu", 0.8754, 0.4297, 0.7175], ["O", 0.8549, 0.8944, 0.6533], ["Lu", 0.167, 0.9166, 0.644], ["Lu", 0.0328, 0.2613, 0.2035], ["Nb", 0.527, 0.8067, 0.6095], ["Lu", 0.1174, 0.0045, 0.3552], ["O", 0.8959, 0.6399, 0.2148], ["O", 0.8556, 0.8166, 0.3885], ["O", 0.8071, 0.1001, 0.7241], ["O", 0.9855, 0.6642, 0.6049], ["Lu", 0.335, 0.1595, 0.5887], ["O", 0.0209, 0.387, 0.3456], ["O", 0.1875, 0.8831, 0.0287], ["Nb", 0.0667, 0.2984, 0.494], ["Nb", 0.4457, 0.0192, 0.8199], ["O", 0.3297, 0.6517, 0.318]]}, "structure_after_r2scan": {"lattice_angstrom": [[11.161, 0.227, -0.11], [0.227, 11.583, 0.291], [-0.11, 0.291, 11.402]], "sites_fractional": [["O", 0.6466, 0.8016, 0.7008], ["O", 0.8753, 0.9912, 0.9443], ["O", 0.543, 0.5871, 0.0795], ["O", 0.6251, 0.7237, 0.4795], ["Nb", 0.7334, 0.6646, 0.8395], ["O", 0.1144, 0.7848, 0.7808], ["O", 0.7927, 0.0689, 0.468], ["O", 0.9266, 0.3049, 0.8105], ["O", 0.0378, 0.9582, 0.521], ["Nb", 0.9024, 0.039, 0.5878], ["Lu", 0.5727, 0.4517, 0.948], ["Lu", 0.8082, 0.7441, 0.553], ["O", 0.0999, 0.5814, 0.4056], ["O", 0.0483, 0.0503, 0.1737], ["Lu", 0.3392, 0.2994, 0.8343], ["O", 0.6546, 0.7831, 0.9439], ["O", 0.8172, 0.5667, 0.4684], ["Lu", 0.8302, 0.3419, 0.976], ["Nb", 0.1026, 0.6509, 0.7012], ["O", 0.8627, 0.7616, 0.8508], ["O", 0.3544, 0.666, 0.9196], ["O", 0.5489, 0.9153, 0.3059], ["O", 0.4843, 0.6071, 0.6145], ["O", 0.9935, 0.4114, 0.0637], ["Lu", 0.2253, 0.0519, 0.0677], ["O", 0.0855, 0.1443, 0.9554], ["Lu", 0.0225, 0.8371, 0.9405], ["Nb", 0.9305, 0.5001, 0.368], ["O", 0.0378, 0.5397, 0.8248], ["O", 0.1801, 0.2426, 0.7485], ["O", 0.3237, 0.0213, 0.712], ["O", 0.6731, 0.3087, 0.88], ["O", 0.264, 0.9983, 0.4815], ["O", 0.2396, 0.2685, 0.507], ["Nb", 0.3255, 0.3735, 0.1209], ["Lu", 0.656, 0.067, 0.3407], ["O", 0.4611, 0.2106, 0.7088], ["Lu", 0.6373, 0.525, 0.5352], ["Nb", 0.8905, 0.0332, 0.1005], ["Nb", 0.8471, 0.7668, 0.2375], ["Nb", 0.4034, 0.9619, 0.3698], ["O", 0.5013, 0.9545, 0.5534], ["Lu", 0.2384, 0.722, 0.1268], ["O", 0.7183, 0.373, 0.6231], ["O", 0.9863, 0.4094, 0.5275], ["Nb", 0.6335, 0.3932, 0.2554], ["Nb", 0.2145, 0.6867, 0.4046], ["Lu", 0.7534, 0.9335, 0.8059], ["Nb", 0.5002, 0.7249, 0.9953], ["O", 0.7671, 0.0071, 0.2001], ["O", 0.6468, 0.2502, 0.3242], ["O", 0.4317, 0.3388, 0.0038], ["O", 0.5594, 0.6237, 0.8463], ["O", 0.2289, 0.2446, 0.152], ["O", 0.7506, 0.5986, 0.6871], ["O", 0.464, 0.1108, 0.3956], ["O", 0.1795, 0.7401, 0.5637], ["O", 0.3812, 0.7788, 0.6964], ["O", 0.3556, 0.1254, 0.9388], ["O", 0.3935, 0.7965, 0.4348], ["O", 0.6801, 0.3811, 0.101], ["O", 0.4349, 0.8908, 0.918], ["Nb", 0.0987, 0.5067, 0.9848], ["Lu", 0.6583, 0.226, 0.7284], ["O", 0.5876, 0.5209, 0.3518], ["Nb", 0.3974, 0.6055, 0.7586], ["O", 0.2454, 0.5544, 0.7061], ["O", 0.2885, 0.9922, 0.2468], ["O", 0.7748, 0.5256, 0.9212], ["O", 0.4239, 0.7767, 0.1327], ["O", 0.0541, 0.1601, 0.3649], ["O", 0.6008, 0.048, 0.8202], ["O", 0.999, 0.187, 0.596], ["O", 0.4424, 0.4481, 0.7963], ["O", 0.6923, 0.7372, 0.2114], ["O", 0.233, 0.5183, 0.1166], ["O", 0.8098, 0.4184, 0.2988], ["O", 0.4488, 0.3803, 0.2285], ["O", 0.0529, 0.0172, 0.7505], ["O", 0.214, 0.3972, 0.9424], ["Lu", 0.5229, 0.7063, 0.2996], ["Nb", 0.0458, 0.1747, 0.7982], ["O", 0.1483, 0.797, 0.2952], ["O", 0.8768, 0.1986, 0.0965], ["O", 0.9318, 0.8529, 0.1205], ["O", 0.0861, 0.6688, 0.016], ["Lu", 0.8832, 0.449, 0.6774], ["O", 0.8525, 0.8933, 0.6478], ["Lu", 0.1872, 0.9127, 0.6475], ["Lu", 0.0391, 0.2522, 0.1896], ["Nb", 0.5126, 0.7974, 0.5919], ["Lu", 0.1155, 0.981, 0.3516], ["O", 0.9283, 0.6211, 0.2448], ["O", 0.8647, 0.8196, 0.3852], ["O", 0.8105, 0.1007, 0.7186], ["O", 0.9651, 0.6353, 0.6183], ["Lu", 0.3725, 0.1371, 0.5623], ["O", 0.0494, 0.3741, 0.3248], ["O", 0.1809, 0.8841, 0.03], ["Nb", 0.0799, 0.2749, 0.4755], ["Nb", 0.4358, 0.0271, 0.8375], ["O", 0.331, 0.6329, 0.3036]]}, "run_times": ["r²SCAN and HSE06 on the channel's crystal in our DFT code (8 atoms): 8 s on 16 vCPUs (Intel Xeon).", "melt and quench of the insulator on the channel with PET-MAD, 10 runs (270 atoms): 638 to 2,855 s each on 16 vCPUs (AMD EPYC, Intel Xeon).", "r²SCAN relaxation of the stack in our DFT code, 10 runs (366 atoms): 293 to 807 s each on 16 vCPUs (AMD EPYC, Intel Xeon).", "melt, quench and vibrations of the glass with PET-MAD, on its energy's gradient, 6 runs (102 atoms): 3,139 to 3,248 s each on 4 vCPUs (Intel Xeon).", "r²SCAN relaxation of the glass in our DFT code, 6 runs (102 atoms): 180 to 1,176 s each on 16 vCPUs (AMD EPYC, Intel Xeon).", "levels of the glass in our DFT code, once with HSE06 and twice with dielectric-dependent PBE0, 6 runs (102 atoms): 627 to 1,296 s each on 16 vCPUs (AMD EPYC, Intel Xeon)."]}